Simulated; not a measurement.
{"formula": "Sr3NiScO6", "space_group": "C2/c", "property": "surface energy and band edges", "of": {"face": "(1 1 -1)", "termination": "2 Sr, with O at 0.18 Å beneath it as cut"}, "method": {"name": "r²SCAN+U (U = 2.4 eV on Ni) on a slab, with HSE06 for the band edges that are marked so", "program": "dft", "known_error": "Magnets with a gap are untested, and on ten faces of other crystals ionisation energies were on average 0.8 eV too low in r²SCAN and 0.4 eV off in HSE06, and up to 1.7 and 1.1 too low. No slab in those tests had a U."}, "notes": ["The slab was started in the crystal's magnetic order, and no other was tried at the face.", "The moments are sizes, for each element's outermost atoms, however deep those lie. Each is within a sphere whose radius is about 0.4 of its atom's shortest bond, so a change in that bond at the face changes the value by that alone.", "The cut breaks 26.5 Sr–O (2.45 to 2.70 Å) bonds per nm², for the two new faces together.", "In the slab's middle, the orbitals that have a U started from the crystal's own filling. Near its faces they went on from a thinner slab's, which had started from that too. The free atoms were slightly shaken. The outer ions' other fillings weren't searched, and one may lie lower.", "The slab is bare and stoichiometric. A learned potential (PET-OMat) chose its cut and starting positions, from which r²SCAN+U relaxed it, with its middle held. A reconstruction may have been missed.", "The remaining notes are on the crystal's structure and ground state.", "In our tests on oxides, the gap in r²SCAN with a U missed measured ones by 0.5 eV on average, and was about as often too wide as too narrow.", "r²SCAN+U can choose the wrong magnetic order, or give one to a crystal that really has none.", "With a U, an order of the d orbitals can distort a crystal far more than it really does."], "caution": "Some of these results are doubtful; see the notes after them.", "structure": {"cell": {"a": 8.934, "b": 9.643, "c": 6.787, "beta": 93.99}, "sites": [["Sr", "4e", 0, 0.119, 0.25], ["Sr", "8f", 0.1866, 0.4333, 0.3796], ["Ni", "4c", 0.25, 0.25, 0], ["Sc", "4e", 0, 0.7458, 0.25], ["O", "8f", 0.0664, 0.3448, 0.0384], ["O", "8f", 0.1221, 0.0944, 0.9077], ["O", "8f", 0.2169, 0.3211, 0.7038]], "relaxed_in": "r²SCAN+U (U = 2.4 eV on Ni)", "starting_structure": "a calculated one from the Materials Project", "slab": {"atoms": 220, "thickness_A": 24.2, "surface_cell": {"a": 10.84, "b": 11.79, "gamma": 109.1}}}, "values": {"surface_energy_J_per_m2": 1.05, "ionisation_energy_eV": 3.03, "electron_affinity_eV": 2.23, "ionisation_energy_hse06_eV": 3.75, "electron_affinity_hse06_eV": 1.51, "gap_at_face_eV": 0.8, "tensile_surface_stress_averaged_over_directions_N_per_m": 0.9, "outer_atoms_move_out_from_slab_middle_A": {"Sr": -0.19}, "moment_within_spheres_of_topmost_atoms_μB": {"Ni": 1.01}, "their_moment_within_spheres_in_the_crystal_μB": {"Ni": 0.97}}, "ground_state": {"method": "r²SCAN+U", "program": "dft", "energy_above_hull_meV_per_atom": 0, "magnetic_order": "ferromagnetic"}, "notes_on_the_results": {"notes": ["In HSE06 the crystal and the slab may have their open shells in different states, so its band edges are less sure.", "The remaining notes are on the crystal's structure and ground state.", "The crystal's relaxation began in space group R-3c with 22 atoms in the primitive cell, and didn't keep that symmetry."]}, "run_times": {"this_property": ["The learned potential PET-OMat, first guess at the structure, which DFT may not use (44 atoms): 8 s on 4 vCPUs (AMD EPYC).", "The learned potential PET-OMat, screening and relaxations of candidate slabs, 5 runs: from 7 s (at most 96 atoms) to 7.0 min (at most 200 atoms, 10 faces) on 16 vCPUs, summing to 15 min.", "r²SCAN+U relaxation in a fixed cell, 8 runs (spin-polarised): from 3.5 min (44 atoms, 63 k-points, 6 steps) to 14 min (132 atoms, 6 k-points, cell with vacuum, 6 steps) on 16 vCPUs, summing to 58 min.", "r²SCAN+U relaxation in a fixed cell (220 atoms, 6 k-points, spin-polarised, cell with vacuum, 6 steps): 11 min on 32 vCPUs (AMD EPYC).", "r²SCAN+U single point, 14 runs (spin-polarised): from 36 s (44 atoms, 60 k-points) to 17 min (220 atoms, 9 k-points, cell with vacuum) on 16 vCPUs (AMD EPYC), summing to 81 min.", "r²SCAN+U single point (132 atoms, 42 k-points, spin-polarised, cell with vacuum): 20 min on 32 vCPUs (AMD EPYC).", "r²SCAN+U single point with band energies, 4 runs (spin-polarised): from 15 s (22 atoms, 75 k-points, bands at 1 k-point) to 56 min (220 atoms, 9 k-points, bands at 14 k-points, cell with vacuum) on 16 vCPUs, summing to 87 min.", "r²SCAN+U single point with band energies (22 atoms, 30 k-points, bands at 1 k-point, spin-polarised): 23 s on 4 vCPUs (AMD EPYC).", "HSE06 single point with band energies (22 atoms, 30 k-points, bands at 2 k-points, spin-polarised): 46 s on 16 vCPUs (AMD EPYC).", "HSE06 single point, unfinished (88 atoms, 6 k-points, spin-polarised, cell with vacuum): 20 h on 32 vCPUs (AMD EPYC).", "HSE06 single point, 2 runs (4 k-points, spin-polarised, cell with vacuum): 3.4 h (88 atoms) and 4.5 h (132 atoms) on 32 vCPUs.", "Together these used 973 vCPU-hours.", "These runs were for 4 cuts of its faces together."]}}